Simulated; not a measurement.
{"formula": "ZnGa4As4S", "space_group": "R3m", "property": "point defect", "of": {"defect": "S on As's site", "site": ["As", "3a", 0, 0, 0.9505]}, "method": {"name": "HSE06 supercell at one k-point, with the atoms held where r²SCAN left them after a search in PBEsol, and corrected for its size", "program": "VASP 6.6.1, with our DFT code for the band gap and the permittivities, and pydefect 0.10.1 for the correction"}, "notes": ["Only the nearest neighbours are listed, so longer bonds may be left out.", "A shallow level's depth isn't the hybrid's own, since the model takes its mass and permittivity from the study in r²SCAN."], "caution": "Some of these results are doubtful; see the notes after them.", "values": {"host_band_gap_eV": 1.42, "stable_charges": [1, 0], "transition_levels": [{"charges": "+1/0", "above_valence_band_eV": 1.42, "below_conduction_band_eV": 0.0, "kind": "shallow donor"}]}, "structure": {"cell": {"a": 3.977, "c": 48.6}, "sites": [["Zn", "3a", 0, 0, 0], ["Ga", "3a", 0, 0, 0.1994], ["Ga", "3a", 0, 0, 0.3978], ["Ga", "3a", 0, 0, 0.6003], ["Ga", "3a", 0, 0, 0.7985], ["As", "3a", 0, 0, 0.1486], ["As", "3a", 0, 0, 0.5496], ["As", "3a", 0, 0, 0.7477], ["As", "3a", 0, 0, 0.9505], ["S", "3a", 0, 0, 0.3501]], "relaxed_in": "r²SCAN", "starting_structure": "a calculated one, made by putting other elements into a structure from the Materials Project or the Crystallography Open Database and relaxing it with the learned potential PET-OMat"}, "ground_state": {"method": "r²SCAN", "program": "our DFT code", "energy_above_hull_meV_per_atom": 22, "magnetic_order": "none"}, "notes_on_the_results": {"notes": ["Charges from +1 to −1 were calculated, in a supercell of 70 atoms whose images lie 10.5 Å apart. There, at one mean-value k-point, away from Γ, VASP relaxed 13 defect structures with PBEsol, and then, with r²SCAN, the best at each charge that the defect held. A relaxation stops, often at its first step in the second functional, once it is predicted to gain under 4 meV more in the first or 8 meV in the second, and that gain is counted. One that runs out of steps may have up to 50 meV left. The size correction (after Kumagai and Oba) uses a static permittivity of 12.3 to 12.8 by axis. Of three sites it is on the one that is lowest at a charge of +1, by 0.40 and 0.55 eV in PBEsol. Its other charges were started only there, and on another site its levels may differ. Of the four sites that As has, only three were calculated.", "VASP then ran HSE06 on two of the defect's structures and on the perfect cell, with the atoms held. Those are the states that were stable in r²SCAN or might become so, and the hybrid hasn't tested any other charge. The valence-band top is the perfect cell's highest level, moved by r²SCAN's step from its k-point to the true top, and the gap of 1.4 eV is HSE06's by our DFT code.", "As the Fermi level rises through the gap, the defect's charge goes from +1 to 0. (+1/0) is shallow: no deeper state of its electron was found, and a hydrogen-like model with a calculated band mass of 0.095 free-electron masses binds it by under 0.01 eV. No negative state was found to be stable in the gap.", "Counting from the valence-band top, the study from r²SCAN's energies, in the same gap, has (+1/0) shallow, under 0.01 eV from the conduction-band bottom by a hydrogen-like model.", "At a charge of +1, it has 1 Zn at 2.40 Å and 3 Ga at 2.46 Å, where As had 1 Zn at 2.41 Å and 3 Ga at 2.44 Å.", "In HSE06 some of the charge is in a band at a charge of 0, so that state is left out.", "At a charge of −1 the extra electrons spread widely from each of the search's usual starting structures that settled in PBEsol, whose conduction band lies too low. So four distorted starting structures were relaxed again at a k-point where that band lies 0.45 eV higher. The lowest structure that kept those electrons localised was relaxed in r²SCAN at the usual k-point, and kept them there too.", "These further numbers aren't settled. A state at a charge of 0 isn't counted, since some of the charge is in a band. If it is counted, then by HSE06's own states, at +1 and 0, (+1/0) lies 0.35 eV inside the conduction band. The energy of so spread an electron depends on the cell. At its one k-point, the perfect crystal's lowest empty level lies 0.62 eV above the conduction-band bottom, and the electron gains up to 0.08 eV by exchange with itself.", "The remaining notes are on the crystal's structure and ground state.", "At its size, the gap in r²SCAN is typically 20 to 40% too narrow, by our tests, and can be under half the real one."], "on_the_method": {"known_error": "This sort of defect wasn't checked systematically, but donors' levels deeper than 0.1 eV were 0.3 eV from measured ones on average, and anion vacancies' 0.5 eV."}}, "run_times": {"this_property": ["Our DFT code, r²SCAN single point (10 atoms, 49 k-points): 7 s on 4 vCPUs (Intel Xeon 6975P-C).", "Our DFT code, HSE06 single point with band energies (10 atoms, 100 k-points, bands at 2 k-points): 1.9 min on 16 vCPUs (AMD EPYC).", "Our DFT code, r²SCAN single point with band energies (10 atoms, 100 k-points, bands at 4 k-points): 11 s on 4 vCPUs (AMD EPYC).", "Our DFT code, r²SCAN DFPT Γ-point phonons, permittivity and Born charges with their ground state (10 atoms, 121 k-points, 484-point k-mesh for the density and further k-points of its own for the field's response): 3.0 min on 16 vCPUs (AMD EPYC).", "pydefect, finite-size charge corrections, 14 runs: 2 s each on 4 vCPUs, summing to 28 s.", "Its runs, timed or not, include those on the perfect crystal, and the semilocal search for the defect's structures."]}}